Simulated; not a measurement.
{"formula": "Sc6In3Ga", "space_group": "P2_1/m", "property": "relaxed structure and formation energy", "method": {"name": "r²SCAN", "program": "dft", "known_error": "On alloys and other crystals with few anions or none in our tests, it missed measured formation enthalpies by 0.05 eV per atom and volumes by 1.5% on average. Its competing phases and elements may have used any of our builds. Put on one zero, their energies agreed within 0.13 meV per atom in nine of ten, but about one magnetic run in fifty ended in another state."}, "notes": ["A learned potential took the relaxation's first steps, and DFT finished it. No distortion of lower symmetry was looked for, except any that an order of spins or orbitals brings, so the crystal may be unstable against one.", "The hull is built from a list of measured and predicted phases of these elements, in the same method. Most of those were relaxed by a learned potential and then loosely by DFT, which in a few left the potential's cell as it was.", "In our tests the cohesive energies of 22 transition metals missed by 0.4 eV per atom on average, and a compound carries its elements' errors in proportion.", "The states at the Fermi level are averaged over about 0.1 eV.", "A label such as Sc1 counts that element's sites, in the structure's order.", "The formation energy is relative to hcp Sc (ferromagnetic in r²SCAN, unlike the real metal; the moments lower that metal by about 40 meV per Sc atom), tetragonal In and α-Ga.", "Our list of phases has no other structure of this formula, so none was compared.", "r²SCAN can give a metal moments that are too large, or that the real one lacks, and can choose the wrong order."], "structure": {"cell": {"a": 8.823, "b": 4.88, "c": 10.607, "beta": 104.58}, "sites": [["Sc", "2e", 0.0476, 0.25, 0.413], ["Sc", "2e", 0.2739, 0.25, 0.0017], ["Sc", "2e", 0.3638, 0.25, 0.3099], ["Sc", "2e", 0.4089, 0.25, 0.6157], ["Sc", "2e", 0.6479, 0.25, 0.1835], ["Sc", "2e", 0.8395, 0.25, 0.8186], ["In", "2e", 0.1267, 0.25, 0.7137], ["In", "2e", 0.7203, 0.25, 0.5229], ["In", "2e", 0.9702, 0.25, 0.1122], ["Ga", "2e", 0.5543, 0.25, 0.8832]], "relaxed_in": "r²SCAN", "before_relaxation": {"source": "a calculated one from the Alexandria database", "space_group": "P2_1/m", "cell": {"a": 8.655, "b": 4.981, "c": 10.824, "beta": 107.65}, "sites": [["Sc", "2e", 0.0438, 0.25, 0.4166], ["Sc", "2e", 0.2689, 0.25, 0.0052], ["Sc", "2e", 0.3611, 0.25, 0.3253], ["Sc", "2e", 0.4105, 0.25, 0.6252], ["Sc", "2e", 0.6482, 0.25, 0.1872], ["Sc", "2e", 0.8274, 0.25, 0.8247], ["In", "2e", 0.121, 0.25, 0.7162], ["In", "2e", 0.7216, 0.25, 0.5247], ["In", "2e", 0.9743, 0.25, 0.1175], ["Ga", "2e", 0.544, 0.25, 0.898]]}}, "values": {"formation_energy_eV_per_atom": -0.472, "energy_above_hull_meV_per_atom": 70, "cohesive_energy_eV_per_atom": 3.89, "band_gap_eV": 0.0, "states_at_fermi_level_per_eV_per_atom": 0.69, "unenhanced_sommerfeld_coefficient_mJ_per_K2_per_mol_of_atoms": 1.62, "density_g_per_cm3": 5.14, "volume_Å3_per_atom": 22.1, "magnetic_order": "ferromagnetic", "kind_of_order_is_decided_in_this_method": true, "net_moment_μB_per_formula_unit": 2.7, "dimensions_of_bonding": 3, "is_polar": false, "nearest_neighbours_Å": {"Sc–Ga": 2.77, "Sc–In": 2.93, "Sc–Sc": 3.13}, "neighbours": {"Sc1": "7 In at 3.01 to 3.38 Å and 4 Sc (1 at 3.24, 2 at 3.29 and 1 at 3.37 Å)", "Sc2": "3 Ga (2 at 2.97 and 1 at 3.04 Å), 4 In (1 at 3.00, 1 at 3.18 and 2 at 3.28 Å) and 6 Sc at 3.16 to 3.40 Å", "Sc3": "8 Sc at 3.13 to 3.24 Å, 4 In (2 at 3.21, 1 at 3.38 and 1 at 3.58 Å) and 2 Ga at 3.38 Å", "Sc4": "1 Ga at 2.80 Å, 4 In (3 at 2.93 and 1 at 3.14 Å) and 6 Sc at 3.13 to 3.37 Å", "Sc5": "3 Ga (2 at 3.00 and 1 at 3.08 Å), 4 In (1 at 3.12, 2 at 3.16 and 1 at 3.49 Å) and 6 Sc at 3.13 to 3.38 Å", "Sc6": "1 Ga at 2.77 Å, 5 In at 2.95 to 3.05 Å and 4 Sc (2 at 3.13 and 2 at 3.40 Å)", "In1": "8 Sc at 2.93 to 3.16 Å and 2 In at 3.30 Å", "In2": "11 Sc at 2.93 to 3.49 Å", "In3": "9 Sc at 2.95 to 3.58 Å and 4 In (2 at 3.30 and 2 at 3.54 Å)", "Ga": "10 Sc at 2.77 to 3.38 Å"}, "shortest_distances_of_other_pairs_Å": {"In–Ga": 3.75, "Ga–Ga": 3.77}, "lowest_mixture_of_other_formulas": [{"formula": "Sc2In", "space_group": "P6_3/mmc", "share_of_atoms": 0.45, "formation_energy_eV_per_atom": -0.477, "structure_is_from": "the Materials Project"}, {"formula": "ScIn", "space_group": "P4/mmm", "share_of_atoms": 0.3, "formation_energy_eV_per_atom": -0.556, "structure_is_from": "the Materials Project"}, {"formula": "Sc3Ga2", "space_group": "I4/mcm", "share_of_atoms": 0.25, "formation_energy_eV_per_atom": -0.643, "structure_is_from": "the Materials Project"}], "energy_above_that_mixture_meV_per_atom": 70}, "run_times": {"relaxation_and_ground_state": ["The learned potential PET-MAD, first guess at the structure, which DFT may not use (20 atoms): 16 s on 4 vCPUs (AMD EPYC).", "r²SCAN single point (20 atoms, 24 k-points, spin-polarised): 81 s on 4 vCPUs (Intel Xeon).", "r²SCAN single point, 50 runs: from 13 s (20 atoms, 72 k-points, light settings) to 4.2 min (40 atoms, 36 k-points, spin-polarised, light settings) on 16 vCPUs, summing to 57 min.", "r²SCAN relaxation (20 atoms, 96 k-points, spin-polarised, 11 steps): 3.5 min on 16 vCPUs (Intel Xeon).", "r²SCAN single point with band energies (20 atoms, 200 k-points, bands at 164 k-points, spin-polarised): 1.8 min on 16 vCPUs (Intel Xeon).", "Together these used 17 vCPU-hours."]}}